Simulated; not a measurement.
{"material": "A free film of polar orthorhombic (Pca2₁) HfO2 with (101) faces, 8 layers of cations thick, at its crystal's own lattice, with 1 × (O added as a peroxide) on each face of the cell", "series": ["A free film of polar orthorhombic (Pca2₁) HfO2 with (101) faces, 8 layers of cations thick, at its crystal's own lattice, with both faces ended alike. What changes is the ending.", "A free film of HfO2 with faces that come from the fluorite cube's {110}, 8 layers of cations thick, at its crystal's own lattice, with 1 × (O added as a peroxide) on each face of the cell. What changes is the phase and its face.", "A free film of a compound in the phase polar orthorhombic (Pca2₁) with (101) faces, 8 layers of cations thick, at its crystal's own lattice, with 1 × (O added as a peroxide) on each face of the cell. What changes is the compound.", "A free film of polar orthorhombic (Pca2₁) HfO2 with (101) faces, 8 layers of cations thick, at its crystal's own lattice, with n × (O added as a peroxide) on each face of the cell. What changes is the number n."], "method": "Plane-wave PAW DFT in VASP 6.6.1, with static nuclei and a 600 eV cutoff, on a neutral periodic film of Hf16O34 with 14 Å of vacuum and a dipole correction. It was cut from the crystal's r²SCAN+rVV10 structure (indexed on a cell of 5.225, 5.015 and 5.038 Å at 90.0°, 90.0° and 90.0°), with a face of 5.015 × 7.258 Å at 90.0°. Energies are on a 2×1 k-mesh that is shifted off Γ. Levels are on a 2×2 one with Γ, which can miss a band's edge, and so are HSE06's energies, as differences from r²SCAN+rVV10's. One-shot HSE06 is HSE06's energy and levels on r²SCAN+rVV10's orbitals, without self-consistency. There is no vibrational energy, substrate or electrode. The learned potential PET-MAD, with an electrostatic term of ours, relaxed 905 arrangements of a face on 1 cut of the crystal, with the inside held, and then 59 whole films. It also relaxed 7 starts made from the forms that like films take at another thickness or strain, in a smaller cell or in a like compound. This film comes from such a start. With steps from PET-MAD, r²SCAN+rVV10 relaxed 3 structures, and this is the lowest that keeps the phase. The others ended -0.09 and +0.67 eV from it. No larger cell was searched, and no other phase unless this film or a like one fell into it. Every atom was free, with no symmetry. The other functionals' values are single points on that structure and on its crystal's. By our own marks, a film keeps its phase if at most a twentieth of its middle layers' bonds break, as few are new, and as vectors they lie within 0.35 Å of the crystal's on average. A bond that moves by over 1.2 Å counts as broken.", "known_errors": ["We have no measured energy for this sort of ending.", "The crystals' ionisation energies in HSE06, one-shot or self-consistent, against 9 from photoemission on oxides and GaN: 7% off on average (our mark is 10%), and 3 are too large in size; the changes between them are 71% off (mark 50%), and 24 of 27 go the right way. This missed our marks.", "A search with twice the effort, from another seed, found a lower form, by over 0.02 J/m², in 3 of 34 films with an ending or moved ions that keep their phase. The largest gain was 0.09 J/m², or 8% of their mean surface energy.", "The records give the forms so found, but a film with no such start may have missed as much.", "In PBEsol, Quantum ESPRESSO's energies for each area differ from VASP's by 1.1% on average, in 82 of our bare films.", "On average over the 348 of our bare HfO2 films that had both, one-shot HSE06 differs from self-consistent HSE06 by 0.3% in the energy for each area, +0.05 eV (+0.6%) in the ionisation energy and +0.13 eV (+2.5%) in the gap.", "Another code, our DFT code, with its own PAW files, puts the polar, antipolar and tetragonal crystals' r²SCAN+rVV10 energies over the monoclinic's within 2.1 meV per cation of VASP's, and within 3.5%."], "doubts": ["Some of these results are doubtful; see the notes after them."], "thickness_at_the_crystal's_density_nm": 1.45, "r²SCAN+rVV10_phase": "Of the 81 bonds that its middle has as cut, it has broken 1, and it has made 1 new. As vectors they lie 0.27 Å from the crystal's. The coordination there is 6.6. So it keeps its phase. It is only metastable, as another film that was found lies 0.09 eV a cell (6 meV per cation) lower in r²SCAN+rVV10, at the same lattice. Of the 81 bonds that that one's middle has as cut, it has broken 6, and it has made 3 new. As vectors they lie 0.52 Å from the crystal's. The coordination there is 6.0. So it has left its phase, as it was cut. Of the compound's crystals that we calculated, each turned and strained to fit, the nearest to its middle is non-polar orthorhombic (Pbcn), with the atoms a root-mean-square 0.32 Å off, and the next is tetragonal (P4₂/nmc), at 0.32 Å. That is no close fit.", "energies": {"about": "The film's energy over that of its crystal and the gases, for the area of its two faces, so it's their mean. The cell takes up 1 O2, as free molecules at 0 K.", "excess_energy_J_per_m2": {"r²SCAN+rVV10": 2.182, "r²SCAN": 1.959, "PBEsol": 1.763, "LDA": 1.851, "one-shot HSE06": 1.842, "HSE06": 1.832, "spread_as_percent_of_the_main_value": 19}, "the_compound's_usual_phase": "monoclinic (P2₁/c)", "the_film's_energy_over_that_phase's_crystal_and_the_gases_meV_per_cation": {"r²SCAN+rVV10": 664.4, "r²SCAN": 617.9, "PBEsol": 560.7, "LDA": 574.1, "one-shot HSE06": 595.0, "HSE06": 592.7}, "its_own_crystal's_part_of_that_meV_per_cation": {"r²SCAN+rVV10": 44.8, "r²SCAN": 61.7, "PBEsol": 60.0, "LDA": 48.6, "one-shot HSE06": 71.9, "HSE06": 72.4}, "coverage": "2.75 × (O added as a peroxide) per nm²", "energy_of_the_change_from_the_bare_film_eV": {"for": "each (O added as a peroxide)", "r²SCAN+rVV10": -0.426, "r²SCAN": -0.317, "PBEsol": -0.469, "LDA": -0.808, "one-shot HSE06": -0.202, "HSE06": -0.206, "methods_agree_on_the_sign": "yes"}}, "r²SCAN+rVV10_stress": {"about": "The film's stress beyond its crystal's, as the mean of its two faces. It's positive where a face would shrink, and x is along the cell's first axis.", "excess_stress_N_per_m": {"xx": -3.65, "yy": 3.48, "xy": -0.11}}, "r²SCAN+rVV10_polarisation": {"the_crystal's_bound_charge_by_formal_charges": "0.91 e on each face of the cell (40 μC/cm²), positive on the bottom", "cations'_mean_shift_against_the_anions_along_x_y_and_the_normal_A": {"in_the_crystal": [0.0, -0.199, -0.207], "in_the_film's_middle": [-0.028, -0.138, -0.041]}, "about_that_shift": "The film's is the crystal's, plus the mean change in each middle cation's offset from the centre of the 8 anions that are its nearest in the unstrained crystal.", "that_shift_in_the_middle_along_the_crystal's_as_percent_of_it": 44}, "levels_eV": {"the_top's_vacuum_over_the_bottom's": {"r²SCAN+rVV10": 2.94, "r²SCAN": 2.95, "PBEsol": 2.73, "LDA": 2.7, "HSE06": 3.12}, "about_the_edges": "Against the vacuum beside each face. The film's own edges are its last filled and first empty levels, wherever in the film they lie. The crystal's edges are those of the bulk, placed by the mean potential at the middle layers' cations, so they leave out surface states and confinement.", "the_film's_own_edges": {"r²SCAN+rVV10": {"top": {"ionisation_energy": 7.0, "electron_affinity": 5.15}, "bottom": {"ionisation_energy": 4.06, "electron_affinity": 2.21}, "gap": 1.86}, "one-shot HSE06": {"top": {"ionisation_energy": 7.79, "electron_affinity": 4.52}, "bottom": {"ionisation_energy": 4.85, "electron_affinity": 1.58}, "gap": 3.27}, "HSE06": {"top": {"ionisation_energy": 7.79, "electron_affinity": 4.8}, "bottom": {"ionisation_energy": 4.67, "electron_affinity": 1.68}, "gap": 2.99}}, "the_crystal's_edges": {"r²SCAN+rVV10": {"top": {"ionisation_energy": 9.09, "electron_affinity": 4.17}, "bottom": {"ionisation_energy": 6.14, "electron_affinity": 1.23}, "gap": 4.91}, "one-shot HSE06": {"top": {"ionisation_energy": 9.84, "electron_affinity": 3.68}, "bottom": {"ionisation_energy": 6.9, "electron_affinity": 0.74}, "gap": 6.15}, "HSE06": {"top": {"ionisation_energy": 9.94, "electron_affinity": 3.88}, "bottom": {"ionisation_energy": 6.82, "electron_affinity": 0.76}, "gap": 6.06}}, "change_in_the_crystal's_ionisation_energy_from_the_bare_film_as_the_faces'_mean": {"r²SCAN+rVV10": 0.84, "one-shot HSE06": 0.84, "HSE06": 0.89, "methods_agree_on_the_sign": "yes"}, "a_triplet's_energy_over_this_state_in_r²SCAN+rVV10": "about 3.4. "}, "r²SCAN+rVV10_structure": {"about": "Coordinations are Hoppe's effective ones, with their weighted bond lengths. An anion's charge is Bader's, with its hydrogens'. A face's anions are those down to 1.2 Å under its outer layer of cations.", "space_group_within_0.05_A": "P1", "its_cut_leaves_two_like_faces": false, "the_crystal": {"coordination": 6.8, "bond_A": 2.131, "bader_charge_e": 2.66, "anions": ["4 O on 3 cations at 2.10 Å, -1.32 e", "4 O on 4 cations at 2.17 Å, -1.34 e"]}, "layers_of_cations_from_the_top": {"coordination": [5.7, 6.1, 6.6, 6.4, 6.5, 6.8, 6.9, 5.9], "bond_A": [2.096, 2.1, 2.133, 2.115, 2.112, 2.135, 2.132, 2.091], "bader_charge_e": [2.6, 2.65, 2.68, 2.66, 2.66, 2.67, 2.64, 2.6]}, "spacings_between_them_A": [1.617, 1.911, 1.859, 1.833, 1.723, 2.05, 1.357], "their_changes_from_the_crystal's_percent": [-10.8, 5.4, 2.5, 1.1, -5.0, 13.0, -25.2], "each_face's_anions_and_any_foreign_ones_inside": {"top": ["3 O on 3 cations at 2.10 Å, -1.30 e", "2 O of a peroxide on 1 cation at 1.99 Å, -0.62 e"], "bottom": ["3 O on 3 cations at 2.12 Å, -1.31 e", "2 O of a peroxide on 2 cations at 2.22 Å, -0.69 e"]}, "cell_A": [[5.015, 0.0, 0.0], [0.0, 7.258, 0.0], [0.0, 0.0, 28.6]], "fractional_positions": {"O": "0.8764 0.1001 0.7561; 0.8970 0.9053 0.7489; 0.4807 0.4929 0.7153; 0.9582 0.5167 0.7050; 0.5071 0.0078 0.6967; 0.0239 0.2109 0.6606; 0.9595 0.8159 0.6460; 0.4635 0.7208 0.6427; 0.5107 0.2781 0.6385; 0.9816 0.4897 0.5995; 0.5481 0.9892 0.5835; 0.0589 0.0791 0.5746; 0.5217 0.5186 0.5689; 0.0731 0.7472 0.5372; 0.4958 0.2410 0.5184; 0.9740 0.3431 0.5125; 0.5547 0.7808 0.5101; 0.0015 0.0003 0.4658; 0.5485 0.5029 0.4532; 0.0719 0.6115 0.4481; 0.5072 0.0330 0.4477; 0.0716 0.2773 0.4124; 0.4710 0.7665 0.3910; 0.5495 0.2825 0.3823; 0.9537 0.8526 0.3814; 0.9991 0.5179 0.3345; 0.0463 0.1256 0.3287; 0.5183 0.0226 0.3253; 0.5010 0.5390 0.3249; 0.9790 0.8000 0.2737; 0.3991 0.2916 0.2656; 0.4560 0.7828 0.2603; 0.9034 0.3880 0.2483; 0.9005 0.1861 0.2439", "Hf": "0.7234 0.2600 0.7061; 0.7105 0.7446 0.7031; 0.2340 0.4844 0.6565; 0.2763 0.0031 0.6396; 0.7598 0.7364 0.5838; 0.7534 0.2689 0.5786; 0.2841 0.9943 0.5197; 0.2830 0.5235 0.5127; 0.7562 0.2542 0.4571; 0.7519 0.7807 0.4471; 0.2857 0.5054 0.3928; 0.2559 0.0390 0.3909; 0.7206 0.7758 0.3263; 0.7199 0.2864 0.3141; 0.2240 0.5559 0.2738; 0.2364 0.0298 0.2717"}}, "notes_on_the_results": {"doubts": ["By formal charges, the crystal's polarisation and any moved ions leave over 11 μC/cm² on each face. So its energy and stress include those of the field and the changed polarisation throughout it, and aren't its faces' own.", "The bare film that its change counts from is only metastable, 0.27 J/m² over one that has left the phase, in r²SCAN+rVV10.", "No barrier towards the lower film was calculated, so this one may only rest on a shoulder on the way there."]}, "run_times": ["a crystal's r²SCAN+rVV10 relaxation in VASP, with steps from PET-MAD, 6 runs (12 atoms): 264 to 519 s each on 8 vCPUs (AMD EPYC).", "a search of the faces with the learned potential PET-MAD, 5 runs (48 to 50 atoms): 256 to 806 s each on 16 vCPUs (AMD EPYC, Intel Xeon).", "a film's r²SCAN+rVV10 relaxation in VASP, with steps from PET-MAD, 7 runs (48 to 50 atoms): 435 to 1,307 s each on 16 vCPUs (AMD EPYC, Intel Xeon).", "relaxations with the learned potential PET-MAD, 7 runs (48 to 50 atoms): 49 to 105 s each on 8 vCPUs (AMD EPYC, Intel Xeon).", "a film's single points in VASP, in r²SCAN+rVV10, r²SCAN, PBEsol and the LDA, with Bader's charges by critic2, 2 runs (48 to 50 atoms): 699 to 828 s each on 16 vCPUs (AMD EPYC).", "a film's r²SCAN+rVV10 single point in VASP, as a triplet (50 atoms): 2,350 s on 16 vCPUs (Intel Xeon).", "a film's one-shot HSE06 single point in VASP, after one in r²SCAN+rVV10, 2 runs (48 to 50 atoms): 461 to 565 s each on 16 vCPUs (Intel Xeon).", "a film's HSE06 single point in VASP, after one in r²SCAN+rVV10, 2 runs (48 to 50 atoms): 3,034 to 3,619 s each on 32 vCPUs (Intel Xeon).", "a crystal's single points in VASP, in r²SCAN+rVV10, r²SCAN, PBEsol and the LDA, with Bader's charges by critic2, 2 runs (12 atoms): 183 to 257 s each on 8 vCPUs (AMD EPYC).", "a crystal's one-shot HSE06 single point in VASP, after one in r²SCAN+rVV10, 3 runs (12 atoms): 124 to 227 s each on 8 vCPUs (AMD EPYC).", "a crystal's HSE06 single point in VASP, after one in r²SCAN+rVV10, 3 runs (12 atoms): 583 to 751 s each on 32 vCPUs (AMD EPYC).", "a crystal's r²SCAN+rVV10 relaxation in VASP, with steps from PET-MAD, 3 runs (12 to 24 atoms): 415 to 482 s each on 16 vCPUs (AMD EPYC).", "a crystal's single points in VASP, in r²SCAN+rVV10, r²SCAN, PBEsol and the LDA, with Bader's charges by critic2 (12 atoms): 176 s on 16 vCPUs (AMD EPYC).", "a molecule's r²SCAN+rVV10 relaxation in VASP, with steps from PET-MAD, and its single points in the other functionals (2 atoms): 832 s on 16 vCPUs (AMD EPYC)."]}